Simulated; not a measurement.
{"formula": "Ir2CrGa", "space_group": "P4/mmm", "property": "orbital make-up of the electronic states", "method": {"name": "r²SCAN, with Löwdin's projections of the states", "program": "our DFT code", "known_error": "In our tests on 61 crystals, our DFT code and VASP agreed within 0.05 eV on a centre and 1 point on a share nine times in ten, but another choice of orbitals often changes a share by 10 to 60% of itself, and typically moves a centre by 0.1 eV, or by 0.3 for an early metal's d and 0.7 for a metal's p."}, "notes": ["Our DFT code projects the states on free atoms' orbitals, made orthogonal by Löwdin's method, and our own script averages over energy, so counts and shares are approximate.", "A shell's centre is the mean energy of the middle 80% of its filled states, over all its element's atoms, and its marks are the means around their 10% and 90% points. Its count includes its share of the bonds, so a formally empty shell has one too.", "Energies are from the Fermi level, and states are counted down to −12 eV, or −17 for Cr 3d, Ga 4s and Ga 4p. A shell may have gaps between its marks, so its centre is a mean and needn't be a level. Weight in a distant band can pull a mark far out, and the centre too.", "Densities of states are of both spins, and are converged to about 5%, except beside narrow peaks and in dips. Those at the Fermi level are averaged over about 0.1 eV, so beside a steep edge they take in its tail.", "The rest of the states lies in shells that aren't named, such as most elements' outer s, or in no orbital, as between the atoms. Most metals' empty p shells aren't projected on, so their neighbours' counts and shares take in part of that weight.", "These states are calculated without spin–orbit coupling, which would split Ir 5d.", "The remaining notes are on the crystal's structure and ground state.", "r²SCAN can give a metal moments that are too large, or that the real one lacks, and can choose the wrong order."], "values": {"filled_shells": {"Ir 5d": {"electrons_per_atom": 8.0, "centre_eV": -3.28, "lower_mark_eV": -5.7, "upper_mark_eV": -1.1}, "Cr 3d": {"electrons_per_atom": 4.9, "centre_eV": -2.39, "lower_mark_eV": -4.9, "upper_mark_eV": -0.7}, "Ga 4s": {"electrons_per_atom": 1.0, "centre_eV": -8.2, "lower_mark_eV": -11.3, "upper_mark_eV": -3.0}, "Ga 4p": {"electrons_per_atom": 2.3, "centre_eV": -5.16, "lower_mark_eV": -9.4, "upper_mark_eV": -1.4}}, "states_at_the_fermi_level_per_eV_per_atom": 0.32, "mean_states_per_eV_per_atom_in_ranges_from_the_fermi_level": {"−1.5 to 0 eV": 0.8, "−0.3 to 0 eV": 0.32, "0 to 0.3 eV": 0.36, "0 to 1.5 eV": 0.5}, "shares_at_the_fermi_level_percent": {"Ir 5d": 46, "Cr 3d": 36, "Ga 4p": 7, "Ga 4s": 1, "the rest": 9}, "states_at_the_fermi_level_per_eV_per_atom_of_its_element": {"Ir 5d": 0.3, "Cr 3d": 0.47, "Ga 4s": 0.015, "Ga 4p": 0.09}}, "structure": {"cell": {"a": 2.834, "c": 6.829}, "sites": [["Ir", "2g", 0, 0, 0.2544], ["Cr", "1c", 0.5, 0.5, 0], ["Ga", "1d", 0.5, 0.5, 0.5]], "relaxed_in": "r²SCAN", "starting_structure": "a calculated one from the Alexandria database"}, "ground_state": {"method": "r²SCAN", "program": "our DFT code", "energy_above_hull_meV_per_atom": 0, "magnetic_order": "antiferromagnetic"}, "notes_on_the_results": {"notes": ["Within 1.5 eV of the Fermi level the density of states, per eV and atom and averaged over about 0.1 eV, is highest (1.25) at −0.80 eV. Within 1.5 eV of the Fermi level it is lowest (0.12) at +1.45 eV."]}, "run_times": {"this_property": ["Our DFT code, r²SCAN single point with density of states (8 atoms, 9×9×9 k-mesh, 17×17×17 k-mesh for the density of states, spin-polarised): 21 s on 16 vCPUs (AMD EPYC)."]}}